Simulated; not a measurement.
{"formula": "CuAg5Au2", "space_group": "Pbam", "property": "relaxed structure and formation energy", "method": {"name": "r²SCAN", "program": "dft", "known_error": "On alloys and other crystals with few anions or none in our tests, it missed measured formation enthalpies by 0.05 eV per atom and volumes by 1.5% on average. Its competing phases and elements may have used any of our builds. Put on one zero, their energies agreed within 0.13 meV per atom in nine of ten, but about one magnetic run in fifty ended in another state."}, "notes": ["A learned potential took the relaxation's first steps, and DFT finished it. No distortion of lower symmetry was looked for, except any that an order of spins or orbitals brings, so the crystal may be unstable against one.", "The values with spin–orbit coupling rest on a further run, with no atom moved. All the others leave it out.", "The hull is built from a list of measured and predicted phases of these elements, in the same method. Most of those were relaxed by a learned potential and then loosely by DFT, which in a few left the potential's cell as it was.", "In our tests the cohesive energies of 22 transition metals missed by 0.4 eV per atom on average, and a compound carries its elements' errors in proportion.", "The states at the Fermi level are averaged over about 0.1 eV.", "A label such as Ag1 counts that element's sites, in the structure's order.", "The formation energy is relative to fcc Cu, fcc Ag and fcc Au.", "Our list of phases has no other structure of this formula, so none was compared."], "structure": {"cell": {"a": 7.616, "b": 12.044, "c": 2.903}, "sites": [["Cu", "2a", 0, 0, 0], ["Ag", "2c", 0, 0.5, 0], ["Ag", "4g", 0.0038, 0.2623, 0], ["Ag", "4h", 0.2327, 0.1217, 0.5], ["Au", "4h", 0.2254, 0.8813, 0.5]], "relaxed_in": "r²SCAN", "before_relaxation": {"source": "a calculated one from the Alexandria database", "space_group": "Pbam", "cell": {"a": 7.663, "b": 12.431, "c": 2.911}, "sites": [["Cu", "2a", 0, 0, 0], ["Ag", "2c", 0, 0.5, 0], ["Ag", "4g", 0.0032, 0.2637, 0], ["Ag", "4h", 0.2306, 0.1209, 0.5], ["Au", "4h", 0.2245, 0.8814, 0.5]]}}, "values": {"formation_energy_eV_per_atom": -0.018, "energy_above_hull_meV_per_atom": 38, "cohesive_energy_eV_per_atom": 3.15, "band_gap_eV": 0.0, "states_at_fermi_level_per_eV_per_atom": 0.27, "unenhanced_sommerfeld_coefficient_mJ_per_K2_per_mol_of_atoms": 0.63, "density_g_per_cm3": 12.43, "volume_Å3_per_atom": 16.64, "magnetic_order": "none", "formation_energy_with_spin_orbit_eV_per_atom": -0.02, "band_gap_with_spin_orbit_eV": 0.0, "states_at_fermi_level_with_spin_orbit_per_eV_per_atom": 0.27, "dimensions_of_bonding": 3, "is_polar": false, "nearest_neighbours_Å": {"Cu–Au": 2.66, "Cu–Ag": 2.72, "Ag–Ag": 2.83}, "neighbours": {"Cu": "4 Au at 2.66 Å, 6 Ag (4 at 2.72 and 2 at 3.16 Å) and 2 Cu at 2.90 Å [cuboctahedron]", "Ag1": "8 Ag (2 at 2.86 and 6 at 2.90 Å) and 4 Au at 2.92 Å [cuboctahedron]", "Ag2": "7 Ag at 2.83 to 2.90 Å, 4 Au (2 at 2.85 and 2 at 2.90 Å) and 1 Cu at 3.16 Å [cuboctahedron]", "Ag3": "2 Cu at 2.72 Å, 8 Ag (2 at 2.83, 2 at 2.89 and 4 at 2.90 Å) and 2 Au at 2.90 and 3.14 Å", "Au": "2 Cu at 2.66 Å, 8 Ag at 2.85 to 3.14 Å and 2 Au at 2.90 Å"}, "lowest_mixture_of_other_formulas": [{"formula": "Ag3Au", "space_group": "Pm-3m", "share_of_atoms": 0.833, "formation_energy_eV_per_atom": -0.059, "structure_is_from": "the Materials Project"}, {"formula": "Cu3Au", "space_group": "Pm-3m", "share_of_atoms": 0.167, "formation_energy_eV_per_atom": -0.041, "structure_is_from": "the Materials Project"}], "energy_above_that_mixture_meV_per_atom": 38}, "notes_on_the_results": {"notes": ["No lower state came from starting with parallel spins."]}, "run_times": {"relaxation_and_ground_state": ["The learned potential PET-MAD, first guess at the structure, which DFT may not use (16 atoms): 10 s on 4 vCPUs (AMD EPYC).", "r²SCAN single point, 2 runs (16 atoms): 29 s (144 k-points, light settings) and 33 s (32 k-points, spin-polarised) on 4 vCPUs (Intel Xeon).", "r²SCAN single point, 3 runs (16 atoms): from 16 s to 27 s (both of those: 144 k-points, spin-polarised, light settings) on 16 vCPUs (Intel Xeon), summing to 66 s.", "r²SCAN relaxation, 2 runs (16 atoms): 32 s (168 k-points, 9 steps) and 36 s (330 k-points, 4 steps) on 16 vCPUs (Intel Xeon).", "r²SCAN single point with band energies (16 atoms, 192 k-points, bands at 156 k-points): 39 s on 16 vCPUs (Intel Xeon).", "r²SCAN single point with density of states (16 atoms, 72 k-points, 576-point k-mesh for the density of states): 25 s on 16 vCPUs (Intel Xeon).", "r²SCAN+SOC single point with density of states (16 atoms, 72 k-points, 576-point k-mesh for the density of states): 1.7 min on 16 vCPUs (Intel Xeon).", "Together these used 85 vCPU-minutes."]}}